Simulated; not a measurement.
{"defect": "a vacancy of S", "passivant": "H", "place": "1.5 Å into the monolayer MoS₂ from interface 1, monolayer MoS₂ under h-BN", "stack": "h-BN on monolayer MoS₂", "series": ["the passivants of one S vacancy (at S42, a vacancy of S) in a stack of h-BN on monolayer MoS₂, by the passivant"], "model": "The clean cell has 330 atoms and is 11.4 × 19.8 Å in the plane. It repeats 6 Å of monolayer MoS₂ and 10 Å of h-BN, with no vacuum. The periodic stack alternates unstrained monolayer MoS₂ with three layers of h-BN, which are turned to fit its cell and compressed by about 0.3%. No bond crosses the van der Waals gaps. Its atoms and its period were relaxed in r²SCAN+rVV10, from one relative shift of the layers.", "method": "Plane-wave PAW DFT in our DFT code, with waves that fade out about a cutoff of 510 eV and end at 561, the one k-point (¼, ¼, ¼) and 0.01 eV of Gaussian smearing. The meta-GGA r²SCAN and the screened hybrid HSE06 each relaxed all the atoms, at a fixed lattice. In this stack r²SCAN has rVV10 and HSE06 has D3(BJ), and the others have no dispersion. In the model that corrects for periodic images, the sheet has its bulk crystal's permittivities over one layer's spacing, and a further 0.6 Å of vacuum, with smoothed edges, parts it from the insulator on each side. That width was fitted to the far atoms' potentials in 58 charged states of such stacks with glasses, and in five with h-BN. The learned potential PET-MAD, which knows no charge, relaxed 48 starts of the bare defect and 42 with the passivant, and proposed their forms. Rough neutral single points, and then the relaxed states' orbitals, suggested which charges could be stable with the Fermi level between about -0.3 and 2.4 eV on HSE06's scale below. No charge past ±4 was tried, nor past ±2 in a cell that differs from the clean one only by an O atom or an added H. r²SCAN relaxed the likeliest forms, and any that were built by rule, with the charge +2, +1, 0, −1, −2, −3 or −4 when bare and +1, 0, −1, −2 or −3 with the passivant. In each charge that the bare defect or the passivated one held, it also relaxed any new form among the lowest two that another learned potential found from those forms and 32 or more distortions. For the bare and the passivated defect that search had two rounds, whose starts and forms are counted together, repeats included. The second had more and other distortions, and handed up to twice as many forms to r²SCAN. HSE06 relaxed the lowest of them, and further starts. Each charge's lowest state was then solved again with a free spin and a search for lower electronic states. A charge counts only if it stays at the defect, and its periodic images are removed by this study's own solution of Komsa and Pasquarello's model for layered dielectrics. The single points are only of the charges that HSE06 holds. So small a cell can't show a shallow level. A layer's band edges are calculated apart, in the same functional on a k-mesh, and lined up by the potential at its inner atoms. They are the bulk material's, and lack a thin layer's confinement, though a monolayer's are those of the lone sheet. A crystal's have r²SCAN's shift from spin–orbit coupling, which nothing else has, and a glass's lie in the tails of its bands. No energy has vibrations or temperature.", "known_errors": "Against 10 measured activation energies of H₂'s reaction with dangling bonds and of the H's loss, with zero-point terms, HSE06 was 0.35 eV off on average (16% of their size). That missed our marks, but beat predicting no change between like cases. The others' mean misses were: HISS 0.36 eV (17%), r²SCAN 0.39 eV (18%). At the Si and Ge of a channel, its barriers counted from H₂ in the gas were on average 0.33 eV too low (21%), and its energies to free an H atom 0.48 eV too high (18%). Some of the measured barriers count from H₂ dissolved in the oxide, which could move that first error by 0.1 eV (6%) either way. Those are all in Si, SiGe, SiC or SiO₂, and no other material's, passivant's or step's energy was checked. r²SCAN's anharmonic X–H stretches were on average 2.6% from 12 measured ones, some of them on free surfaces. That failed our check, as it did no better between like cases than predicting no change. Against 10 measured levels of dangling bonds at Si and SiC under SiO₂, HSE06 was 0.58 eV off on average (28% of the gap). That failed our check, as it did no better between like cases than predicting no change. On Si its +1/0 levels were on average 0.31 eV too low (28%), and its 0/−1 levels 0.13 eV too high (12%). On SiC those of a C adatom over a second-layer C, which may not be the measured centre, were 2.01 eV too high (62%). Against 46 measured levels of main-group defects in bulk crystals, placed in the middle of such stacks' channels, HSE06 gave a value for 43, and was 0.13 eV off on average (7% of the gap). That missed our marks, but beat predicting no change between like cases. Against 24 measured levels of transition metals placed likewise, HSE06 was 0.18 eV off on average (13% of the gap). That passed our check. Against 9 measured levels in insulators, which are less surely assigned, HSE06 gave a value for 7, and was 0.54 eV off on average (8% of the insulator's calculated gap), mostly too low. That missed our marks, but beat predicting no change between like cases. Against 36 measured valence offsets at insulators, HSE06 was 0.73 eV off on average (36% of their size), mostly too low. That missed our marks, but beat predicting no change between like cases. HSE06's isotropic hyperfine couplings were a median of 22% from 9 measured ones. That missed our marks, but beat predicting no change between like cases. A 4×4 k-mesh moved r²SCAN's formation energies of seven defects by up to 0.03 eV (about 1%) in a stack on Si that is 12 Å wide, and a Si vacancy's by 0.18 eV (about 5%) in one of 11 Å. The search for forms had one round unless the method says two, and it can miss a lower one, above all in a glass. After one round, a harder search put some charge over 0.1 eV lower in r²SCAN in 18 of 70 random defects, by 0.55 eV on average (19% of those formation energies) and up to 1.3. After two, a third round did so in 8 of 50 others, by 0.47 eV on average (23% of those formation energies) and up to 1.0. A state with fewer than two unpaired electrons had our DFT code's light search for lower electronic states, and its standard one lowered none of 180 such states. In 139 defects, VASP's r²SCAN levels on the same structures differed by 0.02 eV on average (0.8% of the first layer's HSE06 gap). In 73 cases drawn at random, a wider search from another seed found a passivated form over 0.1 eV lower in r²SCAN for 21, by up to 3.44 eV (74% of its binding energy). In 69 cases, VASP's r²SCAN binding energy on the same structures differed by 0.03 eV on average (0.5%).", "notes": ["The lone interstitial: In HSE06's charge +1 it brings the new bond N241–H331. In HSE06's charge −1 it brings the new bond S42–H331.", "At a level outside the gap of monolayer MoS₂, one of the two charges would in time give its carrier to those bands. It stays at the defect here, since this thin cell's gap is wider or its own atoms hold it.", "Bare: In charge −1 the atoms ended in different forms in HSE06 and r²SCAN, so part of their difference is one of structure.", "Bare: In HSE06's charge +1, 0 and −1 the whole sheet has slid along the film, as only so small a cell allows. That is in its energy.", "Bare: HSE06's charge −1 has opposed spins, and is a broken-symmetry state.", "With the passivant: In HSE06's charge +1, 0, −1 and −2 the whole sheet has slid along the film, as only so small a cell allows. That is in its energy."], "conventions": "Edges, levels and orbitals count from each functional's own valence edge of monolayer MoS₂, where that layer comes nearest to the bare defect, though a lone interstitial inside that layer counts from the edge at its own place. A built-in field makes that edge vary with depth, which moves any energy that changes the charge. A binding energy is what it takes to remove the passivant, and a reaction energy is negative where passivation gives energy off. An energy at an edge or at mid-gap has the Fermi level there in monolayer MoS₂, and each defect in its lowest held charge. Atoms keep their numbers in the clean stack, added ones follow those, and z runs across the layers. Each near atom is at its periodic image nearest the defect, so a bond may cross the cell's edge. An IAO charge is an atom's charge in our DFT code's intrinsic atomic orbitals.", "band_edges_eV": {"HSE06": {"monolayer MoS₂": {"valence": 0.0, "conduction": 2.12}, "h-BN": {"valence": -0.41, "conduction": 5.12}}, "HISS": {"monolayer MoS₂": {"valence": 0.0, "conduction": 2.14}, "h-BN": {"valence": -0.67, "conduction": 5.58}}, "TASK": {"monolayer MoS₂": {"valence": 0.0, "conduction": 1.76}, "h-BN": {"valence": -0.23, "conduction": 5.65}}, "r²SCAN": {"monolayer MoS₂": {"valence": 0.0, "conduction": 1.73}, "h-BN": {"valence": -0.11, "conduction": 4.62}}, "G₀W₀ from HSE06, in the bulk crystal, on HSE06's scale, with no like correction to the defect's levels": {"known_error": "G₀W₀'s edges aren't shown to be better than the hybrids'.", "h-BN": {"valence": -1.41, "conduction": 5.32}}}, "binding_energy_eV": {"against a free H atom": {"with both in charge +1": {"HSE06": 3.5, "HISS": 3.42}, "with both in charge 0": {"HSE06": 2.81, "HISS": 2.87, "r²SCAN": 2.7}, "with both in charge −1": {"HSE06": 2.89, "HISS": 2.83, "r²SCAN": 2.81}, "with both in charge −2": {"HSE06": 2.5, "HISS": 2.27, "r²SCAN": 2.55}, "at the valence edge": {"HSE06": 3.5, "HISS": 3.42, "r²SCAN": 3.3}, "at mid-gap": {"HSE06": 2.81, "HISS": 2.87, "r²SCAN": 2.7}, "at the conduction edge": {"HSE06": 2.89, "HISS": 2.83, "r²SCAN": 2.81}}, "against interstitial H, as found at one place 0.5 Å into the h-BN": {"at the valence edge, where HSE06 gives that the charge +1": {"HSE06": 0.51, "r²SCAN": 0.58}, "at mid-gap, where HSE06 gives that the charge +1": {"HSE06": 0.87, "r²SCAN": 0.84}, "at the conduction edge, where HSE06 gives that the charge −1": {"HSE06": 1.92, "r²SCAN": 1.82}}}, "reaction_energy_at_mid-gap_eV": {"exchanging atoms with H₂ molecules": {"HSE06": -0.54, "HISS": -0.6, "r²SCAN": -0.36}}, "effect on the gap of monolayer MoS₂": {"bare, it has a deep level in the gap; with the passivant, it has a deep level in the gap": ["HSE06", "HISS", "TASK", "r²SCAN"]}, "lowest_held_charges_as_the_Fermi_level_rises_through_that_gap": {"bare": {"HSE06": ["+1", "0", "−1"], "HISS": ["+1", "0", "−1"], "TASK": ["0", "−1"], "r²SCAN": ["0", "−1"]}, "passivated": {"HSE06": ["+1", "0", "−1"], "HISS": ["+1", "0", "−1"], "TASK": ["+1", "0", "−1"], "r²SCAN": ["+1", "0", "−1"]}}, "charge_transition_levels_eV": {"bare": {"+1/0": {"HSE06": 0.06, "HISS": 0.11, "TASK": -0.11}, "0/−1": {"HSE06": 1.49, "HISS": 1.27, "TASK": 1.37, "r²SCAN": 1.36}, "−1/−2": {"HSE06": 2.21, "HISS": 2.16, "TASK": 2.13, "r²SCAN": 2.05}}, "passivated": {"+1/0": {"HSE06": 0.75, "HISS": 0.66, "TASK": 0.59, "r²SCAN": 0.6}, "0/−1": {"HSE06": 1.41, "HISS": 1.3, "TASK": 1.28, "r²SCAN": 1.24}, "−1/−2": {"HSE06": 2.6, "HISS": 2.73, "TASK": 2.44, "r²SCAN": 2.31}}}, "agreement_of_the_functionals": {"spread_of_the_binding_energy_at_mid-gap": "0.17 eV, or 6% of HSE06's binding energy", "all_give_the_reaction_with_the_elements_one_sign": true}, "bare_at_mid-gap_in_HSE06": [{"charge": "0", "net_spin_moment_mu_B": 0, "atoms": [{"atom": "Mo41", "bonds_angstrom": {"S43": 2.351, "S73": 2.37, "S25": 2.372, "S72": 2.374, "S24": 2.376}, "iao_charge": 0.37, "iao_charge_in_the_clean_stack": 0.41}, {"atom": "Mo1", "bonds_angstrom": {"S43": 2.351, "S78": 2.371, "S3": 2.373, "S77": 2.374, "S2": 2.378}, "iao_charge": 0.37, "iao_charge_in_the_clean_stack": 0.41}, {"atom": "Mo60", "bonds_angstrom": {"S43": 2.349, "S5": 2.373, "S46": 2.373, "S45": 2.376, "S4": 2.377}, "iao_charge": 0.37, "iao_charge_in_the_clean_stack": 0.41}], "distances_across_the_defect_angstrom": {"Mo1–Mo60": 3.07, "Mo41–Mo60": 3.08, "Mo41–Mo1": 3.08}, "largest_move_of_a_host_atom_angstrom": {"within 5 Å": 1.03, "beyond": 0.96}, "localised_orbitals": [{"eV": -0.21, "spin": "both", "filling": 1.0, "share_on_the_near_atoms": 0.41, "largest_shares": {"Mo60": 0.1, "Mo41": 0.09, "Mo1": 0.09, "S43": 0.05}}, {"eV": 1.76, "spin": "both", "filling": 0.0, "share_on_the_near_atoms": 0.7, "largest_shares": {"Mo41": 0.22, "Mo1": 0.2, "Mo60": 0.15}}, {"eV": 1.8, "spin": "both", "filling": 0.0, "share_on_the_near_atoms": 0.71, "largest_shares": {"Mo60": 0.24, "Mo1": 0.18, "Mo41": 0.15}}], "included_correction_for_periodic_images_eV": 0.0}], "passivated_in_HSE06": [{"charge": "+1", "net_spin_moment_mu_B": 0, "atoms": [{"atom": "H331", "bonds_angstrom": {"Mo1": 2.047, "Mo60": 2.048, "Mo41": 2.049}, "bond_angles_degrees": [98.4, 98.6, 98.7], "iao_charge": -0.24}], "new_bonds_angstrom": {"Mo1–H331": 2.05, "Mo41–H331": 2.05, "Mo60–H331": 2.05}, "largest_move_of_a_host_atom_angstrom": {"within 5 Å": 1.43, "beyond": 1.41}, "localised_orbitals": [{"eV": 0.95, "spin": "both", "filling": 0.0, "share_on_the_near_atoms": 0.8, "largest_shares": {"Mo41": 0.2, "Mo1": 0.17, "Mo60": 0.14, "H331": 0.08}}, {"eV": 0.99, "spin": "both", "filling": 0.0, "share_on_the_near_atoms": 0.79, "largest_shares": {"Mo60": 0.2, "Mo1": 0.17, "Mo41": 0.14, "H331": 0.08}}], "included_correction_for_periodic_images_eV": 0.13}, {"charge": "0", "net_spin_moment_mu_B": 1, "atoms": [{"atom": "H331", "bonds_angstrom": {"Mo60": 1.92, "Mo1": 1.921}, "bond_angles_degrees": [104.6], "iao_charge": -0.21}, {"atom": "Mo41", "bonds_angstrom": {"S25": 2.363, "S73": 2.364, "S43": 2.372, "S24": 2.384, "S72": 2.385}, "iao_charge": 0.42, "iao_charge_in_the_clean_stack": 0.41}], "new_bonds_angstrom": {"Mo1–H331": 1.92, "Mo60–H331": 1.92}, "largest_move_of_a_host_atom_angstrom": {"within 5 Å": 1.15, "beyond": 1.12}, "hirshfeld_spins": {"Mo41": 0.73}, "hyperfine_couplings_MHz": [{"atom": "Mo41", "isotope": "Mo-95", "isotropic": 47.1, "principal_values": [12.9, 38.2, 90.2]}, {"atom": "H331", "isotope": "H-1", "isotropic": -14.1, "principal_values": [-21.2, -19.6, -1.5]}, {"atom": "Mo1", "isotope": "Mo-95", "isotropic": 9.1, "principal_values": [3.7, 9.7, 14.0]}, {"atom": "Mo60", "isotope": "Mo-95", "isotropic": 9.1, "principal_values": [3.6, 9.7, 14.0]}], "localised_orbitals": [{"eV": 0.44, "spin": "up", "filling": 1.0, "share_on_the_near_atoms": 0.75, "largest_shares": {"Mo41": 0.36, "H331": 0.06, "Mo1": 0.06, "Mo60": 0.06}}, {"eV": 1.65, "spin": "up", "filling": 0.0, "share_on_the_near_atoms": 0.81, "largest_shares": {"Mo1": 0.24, "Mo60": 0.24, "H331": 0.08, "Mo41": 0.06}}, {"eV": 1.76, "spin": "down", "filling": 0.0, "share_on_the_near_atoms": 0.81, "largest_shares": {"Mo1": 0.24, "Mo60": 0.23, "H331": 0.09, "Mo41": 0.04}}], "included_correction_for_periodic_images_eV": 0.0, "near_atoms_angstrom": {"H331": [0.0, 0.0, 0.0], "Mo60": [0.14, 1.62, -1.02], "Mo1": [0.98, -1.3, -1.02], "Mo41": [-2.13, -0.62, -1.11], "S43": [-0.35, -0.1, -2.58], "S4": [1.85, 2.14, 0.53], "S2": [2.71, -0.83, 0.53], "S77": [0.53, -3.06, 0.52], "S45": [-1.19, 2.87, 0.52], "Mo10": [3.17, 0.91, -1.02], "S72": [-2.52, -2.33, 0.5], "S24": [-3.38, 0.63, 0.5], "B79": [-0.1, -0.04, 3.76], "S5": [1.84, 2.2, -2.55], "S3": [2.73, -0.87, -2.55], "Mo76": [-1.21, -3.63, -1.0], "Mo44": [-2.96, 2.42, -1.01], "S25": [-3.45, 0.68, -2.59], "S73": [-2.56, -2.42, -2.58]}}, {"charge": "−1", "net_spin_moment_mu_B": 2, "atoms": [{"atom": "H331", "bonds_angstrom": {"Mo60": 2.038, "Mo1": 2.038, "Mo41": 2.041}, "bond_angles_degrees": [100.8, 100.8, 100.8], "iao_charge": -0.2}, {"atom": "Mo1", "bonds_angstrom": {"H331": 2.038, "S78": 2.377, "S3": 2.378, "S43": 2.385, "S77": 2.39, "S2": 2.392}, "iao_charge": 0.4, "iao_charge_in_the_clean_stack": 0.41}, {"atom": "Mo60", "bonds_angstrom": {"H331": 2.038, "S5": 2.378, "S46": 2.378, "S43": 2.387, "S45": 2.391, "S4": 2.392}, "iao_charge": 0.4, "iao_charge_in_the_clean_stack": 0.41}, {"atom": "Mo41", "bonds_angstrom": {"H331": 2.041, "S73": 2.377, "S25": 2.378, "S43": 2.387, "S72": 2.391, "S24": 2.391}, "iao_charge": 0.4, "iao_charge_in_the_clean_stack": 0.41}], "new_bonds_angstrom": {"Mo1–H331": 2.04, "Mo41–H331": 2.04, "Mo60–H331": 2.04}, "largest_move_of_a_host_atom_angstrom": {"within 5 Å": 0.84, "beyond": 0.8}, "hirshfeld_spins": {"Mo1": 0.65, "Mo60": 0.65, "Mo41": 0.64}, "hyperfine_couplings_MHz": [{"atom": "H331", "isotope": "H-1", "isotropic": -58.9, "principal_values": [-70.4, -53.2, -53.2]}, {"atom": "Mo1", "isotope": "Mo-95", "isotropic": 27.3, "principal_values": [16.4, 19.0, 46.5]}, {"atom": "Mo60", "isotope": "Mo-95", "isotropic": 27.2, "principal_values": [16.3, 18.9, 46.4]}, {"atom": "Mo41", "isotope": "Mo-95", "isotropic": 26.7, "principal_values": [15.7, 18.6, 45.8]}], "localised_orbitals": [{"eV": 1.16, "spin": "up", "filling": 1.0, "share_on_the_near_atoms": 0.82, "largest_shares": {"Mo60": 0.18, "Mo41": 0.18, "Mo1": 0.16, "H331": 0.08}}, {"eV": 1.2, "spin": "up", "filling": 1.0, "share_on_the_near_atoms": 0.82, "largest_shares": {"Mo1": 0.18, "Mo41": 0.17, "Mo60": 0.16, "H331": 0.08}}], "included_correction_for_periodic_images_eV": 0.11}, {"charge": "−2", "net_spin_moment_mu_B": 1, "atoms": [{"atom": "H331", "bonds_angstrom": {"Mo41": 1.827, "Mo1": 1.985}, "bond_angles_degrees": [108.4], "iao_charge": -0.17}, {"atom": "Mo1", "bonds_angstrom": {"H331": 1.985, "S43": 2.371, "S77": 2.389, "S2": 2.393, "S78": 2.394, "S3": 2.397}, "iao_charge": 0.41, "iao_charge_in_the_clean_stack": 0.41}, {"atom": "Mo41", "bonds_angstrom": {"H331": 1.827, "S73": 2.356, "S72": 2.377, "S43": 2.396, "S24": 2.4, "S25": 2.404}, "iao_charge": 0.35, "iao_charge_in_the_clean_stack": 0.41}], "new_bonds_angstrom": {"Mo1–H331": 1.98, "Mo41–H331": 1.83}, "largest_move_of_a_host_atom_angstrom": {"within 5 Å": 0.98, "beyond": 0.94}, "hirshfeld_spins": {"Mo1": 0.67, "Mo41": 0.26, "Mo60": 0.15, "Mo76": -0.12}, "hyperfine_couplings_MHz": [{"atom": "Mo1", "isotope": "Mo-95", "isotropic": 59.3, "principal_values": [34.9, 43.5, 99.3]}, {"atom": "H331", "isotope": "H-1", "isotropic": -62.9, "principal_values": [-78.4, -72.7, -37.4]}, {"atom": "Mo41", "isotope": "Mo-95", "isotropic": 24.2, "principal_values": [11.3, 17.6, 43.7]}, {"atom": "Mo60", "isotope": "Mo-95", "isotropic": 20.1, "principal_values": [6.6, 19.1, 34.5]}], "localised_orbitals": [{"eV": 1.99, "spin": "up", "filling": 1.0, "share_on_the_near_atoms": 0.84, "largest_shares": {"Mo1": 0.27, "Mo41": 0.21, "H331": 0.08, "Mo60": 0.05}}, {"eV": 2.15, "spin": "up", "filling": 1.0, "share_on_the_near_atoms": 0.76, "largest_shares": {"Mo60": 0.4, "Mo1": 0.09, "H331": 0.06}}, {"eV": 2.36, "spin": "down", "filling": 1.0, "share_on_the_near_atoms": 0.77, "largest_shares": {"Mo60": 0.34, "Mo41": 0.11, "H331": 0.07}}], "included_correction_for_periodic_images_eV": 0.48}], "higher_forms_with_the_passivant": {"charge +1": {"r²SCAN": [{"eV_higher": 0.61, "net_spin_moment_mu_B": 0, "new_bonds_angstrom": {"N241–H331": 1.04}}]}, "charge −1": {"HSE06": [{"eV_higher": 0.33, "net_spin_moment_mu_B": 0, "new_bonds_angstrom": {"Mo1–H331": 2.16, "Mo41–H331": 1.84, "Mo60–H331": 2.19}}], "r²SCAN": [{"eV_higher": 0.19, "net_spin_moment_mu_B": 0, "new_bonds_angstrom": {"Mo1–H331": 2.16, "Mo41–H331": 1.84, "Mo60–H331": 2.18}}]}}, "run_times": ["r²SCAN relaxation in our DFT code (330 atoms): 127 s on 16 vCPUs (AMD EPYC).", "search of the defect's forms with the learned potential PET-MAD, 6 runs (329 to 331 atoms): 186 to 697 s each on 16 vCPUs (AMD EPYC, Intel Xeon).", "r²SCAN single point with a search for lower states in our DFT code (330 atoms): 428 s on 16 vCPUs (AMD EPYC).", "r²SCAN rough single points on the proposed forms in our DFT code, 11 runs (329 to 331 atoms): 112 to 949 s each on 16 vCPUs (AMD EPYC, AMD EPYC 9755, Intel Xeon, Intel Xeon Platinum 8259CL).", "r²SCAN relaxation in our DFT code, 136 runs (329 to 331 atoms): 13 to 92 s each on one H100.", "relaxations with a learned potential, and not DFT, 21 runs (329 to 331 atoms): 5 to 18 s each on one shared H100.", "r²SCAN single point with a search for lower states in our DFT code, 10 runs (329 to 331 atoms): 21 to 52 s each on one H100.", "HSE06 relaxation in our DFT code (330 atoms): 251 s on 32 vCPUs (AMD EPYC).", "HSE06 single point with a search for lower states in our DFT code (330 atoms): 51 s on one H200.", "HSE06 relaxation in our DFT code, 17 runs (329 to 331 atoms): 20 to 89 s each on one H100.", "HSE06 single point with a search for lower states in our DFT code, 10 runs (329 to 331 atoms): 63 to 150 s each on one H100.", "HISS single point with a search for lower states in our DFT code, 9 runs (329 to 330 atoms): 85 to 191 s each on one H100.", "TASK single point with a search for lower states in our DFT code, 8 runs (329 to 330 atoms): 19 to 57 s each on one H100.", "TASK single point with a search for lower states in our DFT code (330 atoms): 437 s on 16 vCPUs (AMD EPYC)."]}